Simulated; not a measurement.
{"formula": "La3Cu9Zn2", "space_group": "Immm", "property": "optical response and colour of a metal", "method": {"name": "r²SCAN", "program": "dft", "known_error": "In our tests on 21 metals, its reflectance near 633 nm missed the measured one by 4 percentage points in the median, but by 19 to 28 in copper, TiN and AuAl₂, and in an earlier test by 38 in VN."}, "notes": ["The spectrum is that of independent particles, without local fields or spin–orbit coupling. The free electrons' damping isn't calculated, but taken as 0.1 eV. The transitions between bands are smeared by 0.1 eV, and their lifetimes, which would smooth peaks and dips, are left out.", "A reflectance is a flat surface's at normal incidence, and the colour is that of its mirror reflection in daylight. They and ε are means over polarisations. The film is free-standing and has that mean ε, and the sunlight is AM1.5G. The sphere is far smaller than the wavelength, and a value for a range is a mean over photon energy.", "r²SCAN puts the filled d bands of Cu too high, so any transitions from them begin too low, in a true metal by some tenths of an eV. r²SCAN misplaces the f levels of La, so the transitions from or to them are unreliable.", "The lowest plasmon is taken as the first energy at which ε₁ rises through zero with an ε₂ under 2, or under 5 if that zero is sharp. The strongest peak of energy loss can lie far higher. Over 8 eV ε₁ often grazes zero, so the plasmon can be many eV wide, and another zero could have counted. Its energy hasn't been tested against measurement."], "values": {"unscreened_plasma_energy_of_free_electrons_eV": 3.78, "least_unscreened_plasma_energy_over_polarisations_eV": 3.27, "polarisation_of_plasmon_and_onset": "along a", "lowest_plasmon_eV": 12.46, "interband_onset_eV": null, "reflectance_percent": {"450 nm": 53, "550 nm": 61, "633 nm": 64, "650 nm": 65}, "permittivity_at_633_nm": {"ε1": -9.4, "ε2": 17}, "interband_ε2": {"0.5 eV": 114, "0.75 eV": 59, "1 eV": 37, "1.25 eV": 30, "1.5 eV": 24, "2 eV": 17, "3 eV": 10, "5 eV": 6.5}, "plasmonic_quality_−ε1/ε2_at_633_nm": 0.54, "colour_CIELAB": {"L*": 82, "a*": 1, "b*": 7, "C*": 7}, "sunlight_absorbed_by_an_opaque_piece_percent": 34, "daylight_through_a_10_nm_film_percent": 29, "width_of_hyperbolic_range_eV": 0.0, "absorption_of_a_small_sphere_in_water_um2_per_um3": {"400 to 700 nm": 21, "700 to 1350 nm": 4.6}, "mean_interband_ε2_from_800_to_2500_nm": 47}, "structure": {"cell": {"a": 4.264, "b": 8.856, "c": 12.755}, "sites": [["La", "2a", 0, 0, 0], ["La", "4i", 0, 0, 0.2979], ["Cu", "2d", 0.5, 0, 0.5], ["Cu", "8l", 0, 0.2841, 0.1204], ["Cu", "8l", 0, 0.3506, 0.3308], ["Zn", "4h", 0, 0.2012, 0.5]], "relaxed_in": "r²SCAN", "starting_structure": "a calculated one from the Alexandria database"}, "ground_state": {"method": "r²SCAN", "program": "dft", "energy_above_hull_meV_per_atom": 33, "magnetic_order": "none"}, "notes_on_the_results": {"notes": ["The free electrons' plasma energy is 3.78 eV (4.4 along a, 3.3 along b and 3.6 along c). The plasmon is given for light polarised along a, where the crystal conducts best. With the transitions between bands, the lowest plasmon lies at 12.46 eV, where that polarisation's ε₁ rises through zero and ε₂, with the free electrons' part, is 0.88.", "For light polarised along a, the ε₂ of the transitions between bands is already over 1 at 0.3 eV, the lowest energy that is looked at, so no onset is given. A clear window, in which it stays under 1 just above the plasmon, is looked for only where the plasmon lies under 5 eV.", "At 633 nm, depending on the polarisation, it reflects 67% along a, 62% along b and 65% along c, a contrast of 5 points.", "The absorption of a small sphere of it in water has no strong, clear peak between 0.5 and 5 eV, but rises to 80 μm² per μm³ by 5 eV. The sphere's plasmon needs ε₁ near −3.5 and a small ε₂."]}, "run_times": {"this_property": ["r²SCAN single point with independent-particle optics (14 atoms, 288 k-points, 144-point k-mesh for the optics, 224 bands, k·p interpolation between the k-points): 6.3 min on 4 vCPUs (Intel Xeon)."]}}